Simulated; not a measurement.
{"formula": "EuTa2N4", "space_group": "Cmcm", "property": "magnetic ground state among collinear orders", "method": {"name": "r²SCAN", "program": "dft", "known_error": "On compounds whose moments are Eu's in our tests, it told rightly whether a magnet has a net moment or is an antiferromagnet in 40 of 65, gave a net moment to 25 of the 51 antiferromagnets, and gave moments to all 6 that have no magnetic order. Its competing phases and elements may have used any of our builds. Put on one zero, their energies agreed within 0.13 meV per atom in nine of ten, but about one magnetic run in fifty ended in another state."}, "notes": ["The moments are spins alone, and a site's is that within a sphere whose radius is about 0.4 of its atom's shortest bond.", "A label such as N2 counts that element's sites, in the structure's order.", "The values with spin–orbit coupling rest on a further run, with no atom moved and the spins started along c. All the others leave it out.", "r²SCAN can make the volume of a compound of divalent Eu 5% too small. It also binds trivalent Eu too weakly, by about 0.6 eV for each Eu atom beyond its usual error, in our test against measurement.", "r²SCAN can choose the wrong magnetic order in a metal."], "caution": "Some of these results are doubtful; see the notes after them.", "structure": {"cell": {"a": 3.127, "b": 10.33, "c": 10.5}, "sites": [["Eu", "4c", 0, 0.1126, 0.25], ["Ta", "8f", 0, 0.3672, 0.0708], ["N", "4a", 0, 0, 0], ["N", "4c", 0, 0.4304, 0.25], ["N", "8f", 0, 0.2603, 0.6075]], "relaxed_in": "r²SCAN", "starting_structure": "a guess, made by putting other elements into another crystal's structure, and relaxing or resizing it with learned potentials"}, "values": {"magnetic_order": "antiferromagnetic", "kind_of_order_is_decided_in_this_method": true, "net_moment_μB_per_formula_unit": 0.0, "site_moments_μB": {"Eu": [6.39, -6.39], "N2": [0.03, -0.03]}, "with_spin_orbit": {"sizes_of_spin_moments_μB": {"Eu": 6.35}}, "without_it_on_the_same_k_points": {"sizes_of_spin_moments_μB": {"Eu": 6.39}}, "list_of_orders": [{"order": "the ground state's order (spins opposed in none of the Eu–Eu pairs at 3.13 Å, all at 5.39 Å and all at 5.74 Å)", "energy_meV_per_magnetic_atom": -7.1}, {"order": "spins opposed in none of the Eu–Eu pairs at 3.13 Å, none at 5.39 Å and all at 5.74 Å", "energy_meV_per_magnetic_atom": -6.6}, {"order": "spins opposed in all of the Eu–Eu pairs at 3.13 Å, half at 5.39 Å and all at 5.74 Å", "energy_meV_per_magnetic_atom": -5.9}, {"order": "spins opposed in none of the Eu–Eu pairs at 3.13 Å, all at 5.39 Å and half at 5.74 Å", "energy_meV_per_magnetic_atom": -5.3}, {"order": "parallel spins", "energy_meV_per_magnetic_atom": 0}]}, "ground_state": {"method": "r²SCAN", "program": "dft", "energy_above_hull_meV_per_atom": 0}, "notes_on_the_results": {"notes": ["By their coarse meshes of k-points, the list's energies can be several meV off.", "Its Eu has a moment of about 6 μB, which marks it as trivalent, or nearly so. The real trivalent ion has no moment in its ground state, since its orbital moment, which is left out here, cancels its spin. r²SCAN also puts its one empty majority-spin 4f level at or just above the Fermi level, which closes any real gap or makes it far too narrow.", "Spins are parallel out to 3.13 Å, and opposed in all of the Eu–Eu pairs at 5.40 Å and in all at 5.74 Å. The spins form (010) layers 2.3 to 2.8 Å apart, two up and two down. The pairs that N bridges at over 140° are Eu–N–Eu at 5.74 Å (180°), all opposed.", "This is the lowest state found from 11 collinear starts. The list's distances and energies, per Eu, are from rougher runs with fewer k-points, on the structure relaxed from parallel spins. With the two compared states relaxed and with the full k-points, this state lies 4.5 meV per Eu below parallel spins. The list leaves out further states, from −5.1 up.", "r²SCAN puts europium's filled 4f states too high, which often closes a gap. In that functional the crystal's electrons nearly fill whole bands, so the real one may well be a semiconductor.", "Spin–orbit coupling takes the ground state's density of states at the Fermi level from 0.47 to 0.61 per eV per atom."]}}